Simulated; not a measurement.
{"formula": "Sr2NiIr3Ge4", "space_group": "P-4m2", "property": "plasma frequency and Fermi velocity", "method": {"name": "r²SCAN", "program": "The DFT code and BoltzTraP2 26.3.1", "known_error": "In our tests on 28 metals, its plasma frequencies missed the measured ones by 13% in the median and were mostly too high, most of all in the magnets Fe and FeSn, at 1.7 and 2.6 times the measured."}, "notes": ["BoltzTraP2 interpolated the bands from 680 irreducible k-points. The sums over the Fermi surface are at 300 K, without spin–orbit coupling. The plasma frequency is Drude's, unscreened. All electrons are taken to have one mean free path λ, which isn't calculated. Correlations that make electrons heavier are left out.", "These are the figures of the magnetic order that is given, and can change much with that order."], "caution": "The crystal's structure or ground state is in some doubt; see the notes after the results.", "structure": {"cell": {"a": 4.287, "c": 10.122}, "sites": [["Sr", "2g", 0, 0.5, 0.2492], ["Ni", "1a", 0, 0, 0], ["Ir", "1b", 0.5, 0.5, 0], ["Ir", "2g", 0, 0.5, 0.6273], ["Ge", "1c", 0.5, 0.5, 0.5], ["Ge", "1d", 0, 0, 0.5], ["Ge", "2g", 0, 0.5, 0.8776]], "relaxed_in": "r²SCAN", "starting_structure": "a calculated one from the Alexandria database"}, "values": {"plasma_frequency_eV": 3.83, "rms_fermi_velocity_1e5_m_per_s": 4.42, "resistivity_times_mean_free_path_1e-16_ohm_m2": 16.0, "lowest_plasma_frequency_eV": 1.97, "highest_plasma_frequency_eV": 4.48, "resistivity_times_mean_free_path_along_best_axis_1e-16_ohm_m2": 11.8, "resistivity_times_mean_free_path_along_worst_axis_1e-16_ohm_m2": 54.8, "spin_polarisation_of_current_percent": 8}, "ground_state": {"method": "r²SCAN", "program": "dft", "energy_above_hull_meV_per_atom": 86, "magnetic_order": "ferromagnetic", "kind_of_order_is_decided_in_this_method": false}, "notes_on_the_results": {"notes": ["The plasma frequency is 4.48 eV in the ab plane and 1.97 along c, with a root mean square of 3.83.", "The resistivity times λ is 11.8 × 10⁻¹⁶ Ω m² in the ab plane and 54.8 along c, with a harmonic mean of 16.0.", "The mean plasma frequency is 2.82 eV for the majority spin and 2.59 eV for the minority spin, which add in squares. In these sums the two spins have 0.27 and 0.26 states per eV and atom, with root-mean-square velocities of 4.57 and 4.26 × 10⁵ m/s. With one relaxation time, the current's spin polarisation is 8%, in favour of the majority spin.", "The remaining notes are on the crystal's structure and ground state.", "The magnetic order is undecided, since the lowest states are too close to rank with confidence. DFT often gives a metal weak moments that the real one lacks, so this one's may not be real."]}, "run_times": {"this_property": ["r²SCAN single point with band energies, 8 runs (10 atoms, 486 k-points, spin-polarised): from 25 s (bands at 50 k-points) to 2.2 min (bands at 320 k-points) on 16 vCPUs (AMD EPYC), summing to 8.9 min.", "BoltzTraP2, band interpolation and Boltzmann transport, 4 runs (10 atoms, 17 bands): from 8 s (50 irreducible k-points) to 10 s (680 irreducible k-points) on 4 vCPUs (AMD EPYC), summing to 35 s.", "Together these used 2.4 vCPU-hours."]}}